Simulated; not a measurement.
{"formula": "Cs2Hg2SnCl4", "space_group": "I4/mmm", "property": "band gap", "method": {"name": "HSE06, without phonons or spin–orbit coupling, but for the values that name the coupling", "program": "dft", "known_error": "In our tests HSE06 closed several narrow gaps, of up to 0.3 eV, and an optical one of 0.75 eV. A zero can also be false where the real crystal has a lower symmetry."}, "notes": ["The calculation keeps the crystal's symmetry, so it could miss a gap that needs orbitals or charges to order, or atoms to pair."], "values": {"band_gap_eV": 0.0, "band_gap_with_spin_orbit_eV": 0.0}, "structure": {"cell": {"a": 8.193, "c": 8.452}, "sites": [["Cs", "4d", 0, 0.5, 0.25], ["Hg", "4e", 0, 0, 0.3369], ["Sn", "2a", 0, 0, 0], ["Cl", "8h", 0.2374, 0.2374, 0]], "relaxed_in": "r²SCAN+rVV10", "starting_structure": "a calculated one from the Alexandria database"}, "ground_state": {"method": "r²SCAN+rVV10", "program": "dft", "energy_above_hull_meV_per_atom": 51, "band_gap_eV": 0.0, "band_gap_with_spin_orbit_eV": 0.0, "magnetic_order": "none"}, "notes_on_the_results": {"notes": ["The valence and conduction bands overlap, by at least 0.26 eV.", "When HSE06 is made self-consistent with spin–orbit coupling, any gap is still under 0.05 eV."]}, "run_times": {"this_property": ["HSE06 single point with band energies (9 atoms, 4×4×4 k-mesh, bands at 4 k-points): 13 s on 16 vCPUs (AMD EPYC).", "HSE06+SOC single point with band energies (9 atoms, 4×4×4 k-mesh, bands at 1 k-point): 2.0 min on 32 vCPUs (Intel Xeon).", "Together these used 67 vCPU-minutes."]}}